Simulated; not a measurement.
{"formula": "ScMg5", "space_group": "P4/mmm", "property": "magnetic moments under pressure", "method": {"name": "r²SCAN, from cells of slightly less and more volume with the shape and atoms relaxed, at 0 K", "program": "dft", "known_error": "In our tests of r²SCAN on three strongly magnetic metals, the net moment's fall with pressure was within 12% of the measured one in two of them, but three times too small in YFe₂, and in 29 crystals whose d ln m/d ln V was 1 or more, another meta-GGA found no magnetic order in half, and typically differed by a factor of two in the rest."}, "notes": ["The remaining notes are on the crystal's structure and ground state.", "r²SCAN can give a metal moments that are too large, or that the real one lacks, and can choose the wrong order."], "caution": "Some of these results are doubtful; see the notes after them.", "structure": {"cell": {"a": 3.354, "c": 12.156}, "sites": [["Sc", "1a", 0, 0, 0], ["Mg", "1d", 0.5, 0.5, 0.5], ["Mg", "2g", 0, 0, 0.3349], ["Mg", "2h", 0.5, 0.5, 0.1724]], "relaxed_in": "r²SCAN", "starting_structure": "a calculated one from the Alexandria database"}, "values": {"log_moment_slope_with_log_volume": null, "hydrostatic_bulk_modulus_GPa": null}, "ground_state": {"method": "r²SCAN", "program": "dft", "energy_above_hull_meV_per_atom": 5, "magnetic_order": "ferromagnetic", "kind_of_order_is_decided_in_this_method": false}, "notes_on_the_results": {"notes": ["Under pressure the cell's shape doesn't follow smoothly, so the numbers that follow may be far off, and don't count as results. With 2% less and more volume (steps of 0.02 in ln V), and the shape and atoms relaxed, in the same magnetic order, the pressure changes by +0.81 and −0.82 GPa, which is a bulk modulus of 40.8 GPa. Each 1% of volume changes a by 0.09% and c by 0.83%. The integral of the spin density's size, which is 0.13 μB per atom, changes by +1.96% when squeezed and by −1.39% when stretched, so d ln m/d ln V is −0.84. The net moment changes by +0.009 and −0.007 μB per formula unit.", "Its elastic constants didn't settle whether the structure is mechanically stable, and these results are for it with its symmetry kept.", "The remaining notes are on the crystal's structure and ground state.", "The magnetic order is undecided, since the lowest states are too close to rank with confidence."]}, "run_times": {"this_property": ["r²SCAN relaxation in a fixed cell, 7 runs (6 atoms, 676 k-points, spin-polarised): from 10 s to 20 s (both of those: 1 step) on 16 vCPUs, summing to 1.7 min."]}}